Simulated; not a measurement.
{"formula": "Ba5Au2O2", "space_group": "C2/m", "property": "Mössbauer parameters", "of": {"nucleus": "197Au"}, "method": {"name": "r²SCAN+rVV10", "program": "dft", "known_error": "Those of linear gold(I) were 11 to 38% too small, and those of square-planar gold(III) up to 1.9 mm/s off, most of all where the measured one is near zero."}, "notes": ["Spin–orbit coupling is left out, which can move the gradients at and beside Au. In our tests it moved some heavy elements' by next to nothing, and Bi's in Bi₂Se₃ by over half.", "The line was fitted to shifts from −1.47 to +2.45 mm/s, so one outside that range may be further off."], "values": {"sites": {"Au": {"isomer_shift_mm_per_s": null, "quadrupole_splitting_mm_per_s": 1.53, "Vzz_1e21_V_per_m2": 13.2, "asymmetry": 0.77, "Vzz_axis": "towards a neighbouring Ba"}}}, "structure": {"cell": {"a": 13.892, "b": 5.538, "c": 7.745, "beta": 111.21}, "sites": [["Ba", "2a", 0, 0, 0], ["Ba", "4i", 0.1503, 0, 0.5519], ["Ba", "4i", 0.3406, 0, 0.1114], ["Au", "4i", 0.3995, 0, 0.7115], ["O", "4i", 0.1554, 0, 0.8753]], "relaxed_in": "r²SCAN+rVV10", "starting_structure": "a calculated one from the Alexandria database"}, "ground_state": {"method": "r²SCAN+rVV10", "program": "dft", "energy_above_hull_meV_per_atom": 83, "magnetic_order": "none"}, "notes_on_the_results": {"notes": ["The parameters are for atoms at rest. Velocities are for the γ ray of 77.3 keV. The splitting has the sign of eQVzz, for the ground level's tabulated quadrupole moment Q of +547 mb (Stone, IAEA, INDC(NDS)-0833, 2021).", "At Au the isomer shift comes out as +7.45 mm/s.", "By Löwdin's projections in the DFT code, Au's d orbitals hold 9.70 electrons, and dxy + dx²−y² − (dxz + dyz)/2 − dz² is +0.01, with z along the axis of Vzz. These counts move charge from anions to cations, so they compare only between sites with like neighbours, and to about 0.03 electron. A positive imbalance makes Vzz more positive, but uneven p orbitals, which aren't counted, often outweigh it.", "The isomer shift is against a source in Pt, from the density at the nucleus by a straight line that is fitted to the measured shifts of 12 sites. It misses those by nearly a fifth of their range, so the shift isn't given as a value."]}, "run_times": {"this_property": ["r²SCAN+rVV10 single point with electric field gradients (9 atoms, 1,485 k-points): 53 s on 16 vCPUs (Intel Xeon).", "r²SCAN+rVV10 single point with electric field gradients on a coarser k-mesh as a check (9 atoms, 672 k-points): 2.6 min on 4 vCPUs (Intel Xeon).", "r²SCAN+rVV10 single point (9 atoms, 360 k-points): 17 s on 16 vCPUs (AMD EPYC).", "Together these used 29 vCPU-minutes."]}}